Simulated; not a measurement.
{"formula": "Ag2In2SeS3", "space_group": "C2", "property": "surface energy and band edges", "of": {"face": "(0 0 1)", "terminations": ["S, with In at 0.60 Å beneath it as cut", "Ag, with Se at 0.72 Å beneath it as cut"]}, "method": {"name": "r²SCAN+rVV10 on a slab, with HSE06 for the band edges that are marked so", "program": "dft", "known_error": "In our tests on ten faces, ionisation energies were on average 0.4 eV off in HSE06 and 0.8 in r²SCAN, and up to 1.1 and 1.7 too low (MgO), and seven faces' affinities 0.3 and 0.4 eV off on average, and up to 0.9 and 1.2; the surface energy is untested."}, "notes": ["The cut breaks 8.0 Ag–S (2.52 to 2.55 Å) and 2.7 In–Se (2.58 Å) bonds per nm², for the two new faces together.", "The slab's two sides differ, so its energy and stress are their means, and any pair of numbers is in the order of the terminations.", "The slab is bare and stoichiometric. A learned potential (PET-OMat) chose its cut and starting positions, from which r²SCAN+rVV10 relaxed it, with its middle held. A reconstruction may have been missed.", "The remaining notes are on the crystal's structure and ground state.", "r²SCAN+rVV10 puts Cu's and Ag's filled d levels too high, so such a compound's gap is typically 0.6 to 1.1 eV too narrow, and can close."], "caution": "Some of these results are doubtful; see the notes after them.", "structure": {"cell": {"a": 12.827, "b": 5.879, "c": 5.974, "beta": 117.4}, "sites": [["Ag", "4c", 0.1346, 0, 0.8647], ["In", "4c", 0.1251, 0.4866, 0.377], ["Se", "2a", 0, 0.7459, 0], ["S", "2b", 0, 0.2502, 0.5], ["S", "4c", 0.2479, 0.2338, 0.2631]], "relaxed_in": "r²SCAN+rVV10", "starting_structure": "a calculated one from the Open Quantum Materials Database", "slab": {"atoms": 32, "thickness_A": 21.2, "surface_cell": {"a": 5.88, "b": 7.05, "gamma": 65.4}}}, "values": {"mean_surface_energy_J_per_m2": 0.52, "ionisation_energy_eV": [5.96, 5.67], "electron_affinity_eV": [5.27, 4.97], "ionisation_energy_hse06_eV": [6.38, 6.05], "electron_affinity_hse06_eV": [5.04, 4.71], "mean_tensile_surface_stress_averaged_over_directions_N_per_m": 0.1, "outer_atoms_move_out_from_slab_middle_A": [{"S": -0.09}, {"Ag": -1.02}]}, "ground_state": {"method": "r²SCAN+rVV10", "program": "dft", "energy_above_hull_meV_per_atom": 7, "magnetic_order": "none"}, "notes_on_the_results": {"notes": ["Relaxing moves Ag atoms by up to 1.3 Å, so the values are of a face that has rearranged, and may no longer end as it was cut."]}, "run_times": {"this_property": ["The learned potential PET-OMat, first guess at the structure, which DFT may not use (8 atoms): 12 s on 4 vCPUs (AMD EPYC).", "The learned potential PET-OMat, screening and relaxations of candidate slabs, 3 runs (at most 128 atoms): from 39 s (1 face) to 5.3 min (15 faces) on 16 vCPUs (AMD EPYC), summing to 6.9 min.", "r²SCAN+rVV10 single point, 16 runs (cell with vacuum): from 11 s (24 atoms, 9 k-points) to 40 s (32 atoms, 20 k-points) on 16 vCPUs, summing to 7.1 min.", "r²SCAN+rVV10 single point, 3 runs (8 atoms, 140 k-points): 16 to 18 s each on 4 vCPUs (AMD EPYC), summing to 52 s.", "r²SCAN+rVV10 relaxation in a fixed cell, 8 runs (16 k-points, cell with vacuum): from 26 s (24 atoms, 5 steps) to 63 s (32 atoms, 5 steps) on 16 vCPUs (AMD EPYC), summing to 5.7 min.", "r²SCAN+rVV10 single point with band energies, 4 runs (32 atoms, 20 k-points, bands at 29 k-points, cell with vacuum): 82 to 94 s each on 16 vCPUs, summing to 5.8 min.", "r²SCAN+rVV10 single point with band energies, 2 runs (8 atoms, bands at 1 k-point): 17 s (75 k-points) and 23 s (5×5×5 k-mesh) on 4 vCPUs (AMD EPYC).", "HSE06 single point with band energies (8 atoms, 75 k-points, bands at 1 k-point): 23 s on 16 vCPUs (AMD EPYC).", "HSE06 single point, 4 runs (24 atoms, 9 k-points, cell with vacuum): 6.0 to 6.9 min each on 16 vCPUs (AMD EPYC), summing to 26 min.", "Together these used 14 vCPU-hours.", "These runs were for 4 cuts of its faces together."]}}